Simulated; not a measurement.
{"formula": "YRuGa3", "space_group": "Pm-3m", "property": "core-level binding energy in X-ray photoemission", "of": {"line": "Ru 3d5/2"}, "method": {"name": "HSE06 without the valence electrons' spin–orbit coupling, with a core electron lifted to the Fermi level on one atom in a supercell of 30 atoms, and the valence electrons relaxed (ΔSCF)", "program": "dft", "known_error": "In our tests without moments, this calculation in HSE06 put 15 measured lines of elements past Ti too low by 0.4 to 2.8 eV, so only differences between one element's crystals should be set against measurements."}, "notes": ["The energies are the calculation's own, with no measured line to set their scale. In the supercell, the DFT code's search for a lower state of the electrons was off. Satellites, vibrations and surfaces are left out."], "values": {"binding_energy_from_the_fermi_level_eV": 277.52, "counted_from": "the Fermi level"}, "structure": {"cell": {"a": 6.387}, "sites": [["Y", "3c", 0, 0.5, 0.5], ["Ru", "3d", 0.5, 0, 0], ["Ga", "1b", 0.5, 0.5, 0.5], ["Ga", "8g", 0.2091, 0.2091, 0.2091]], "relaxed_in": "r²SCAN", "starting_structure": "a calculated one from the Materials Project"}, "ground_state": {"method": "r²SCAN", "program": "dft", "energy_above_hull_meV_per_atom": 12, "magnetic_order": "none"}, "notes_on_the_results": {"notes": ["The same calculation in plain r²SCAN gives 279.51 eV. Part of that difference is the core's own, and alike in all of the element's crystals."]}, "run_times": {"this_property": ["HSE06 single point (15 atoms, 128 k-points): 68 s on 16 vCPUs (AMD EPYC).", "HSE06 ΔSCF core-level binding energy from a ground state and a spin-polarised core-hole run (30 atoms, 4×4×4 k-mesh): 10 min on 32 vCPUs (AMD EPYC).", "r²SCAN single point (15 atoms, 128 k-points): 8 s on 4 vCPUs (Intel Xeon).", "r²SCAN ΔSCF core-level binding energy from a ground state and a spin-polarised core-hole run (30 atoms, 4×4×4 k-mesh): 50 s on 16 vCPUs (AMD EPYC).", "Together these used 6.1 vCPU-hours."]}}